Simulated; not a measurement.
{"formula": "In3AlSb4", "space_group": "P-43m", "property": "electronic permittivity and Born charges", "method": {"name": "HSE06 perturbation theory, with the ions held, on the structure from r²SCAN+rVV10", "program": "dft", "known_error": "In our tests of HSE06 on 19 crystals without moments, the electronic permittivity was typically 2% from the measured one, and at worst 35% too low."}, "notes": ["The indices and the reflectance, at normal incidence, hold well below the gap and above the vibrations, and the polarisability is by Clausius and Mossotti's relation.", "Tensors have x along a and y in the plane of a and b, and a Born tensor is that of the atom at its site's listed position, with a row for each direction of the field.", "The structure's stability wasn't tested in HSE06.", "The values leave out spin–orbit coupling.", "The remaining notes are on the crystal's structure and ground state.", "Without spin–orbit coupling, a narrow gap in r²SCAN+rVV10 of a compound of Sb, Te, Hg or Tl can be too wide as well as too narrow.", "With spin–orbit coupling a gap in r²SCAN+rVV10 is usually too narrow, so it needn't be nearer the real one than the gap without."], "caution": "Some of these results are doubtful; see the notes after them.", "structure": {"cell": {"a": 6.427}, "sites": [["In", "3c", 0, 0.5, 0.5], ["Al", "1a", 0, 0, 0], ["Sb", "4e", 0.2415, 0.2415, 0.2415]], "relaxed_in": "r²SCAN+rVV10", "starting_structure": "an ordered model of a disordered alloy, made by putting other elements into a structure from the Materials Project or the Crystallography Open Database and relaxing it with the learned potential PET-OMat"}, "values": {"electronic_permittivity": 12.5, "refractive_index": 3.53, "principal_refractive_indices": [3.529, 3.529, 3.529], "birefringence": 0.0, "reflectance_below_the_gap": 0.312, "electronic_polarisability_Å3_per_formula_unit": 50.2, "electronic_permittivity_tensor": [[12.5, 0, 0], [0, 12.5, 0], [0, 0, 12.5]], "born_charges_e": [{"site": "In", "mean": 2.27, "tensor": [[2.12, 0, 0], [0, 2.34, 0], [0, 0, 2.34]]}, {"site": "Al", "mean": 1.77}, {"site": "Sb", "mean": -2.14, "tensor": [[-2.14, -0.06, -0.06], [-0.06, -2.14, -0.06], [-0.06, -0.06, -2.14]]}]}, "ground_state": {"method": "r²SCAN+rVV10", "program": "dft", "energy_above_hull_meV_per_atom": 6, "magnetic_order": "none"}, "notes_on_the_results": {"notes": ["Where the gap without exact exchange is narrow or closed, as it is here, HSE06's electronic permittivity can be far off.", "The remaining notes are on the crystal's structure and ground state.", "Another structure of this formula, one built by analogy with a form of In₃GaSb₄, in space group I-42m, lies 5 meV per atom below the crystal."]}, "run_times": {"this_property": ["HSE06 single point (8 atoms, 32 k-points): 16 s on 16 vCPUs (AMD EPYC).", "HSE06 DFPT permittivity and Born charges with their ground state (8 atoms, 32 k-points, 1,960-point non-uniform k-mesh for the field's response in a reduced basis, 2×2×2 k-mesh for the exact exchange in that response): 19 min on 32 vCPUs (AMD EPYC).", "Together these used 10 vCPU-hours."]}}